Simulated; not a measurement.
{"material": "amorphous Si₀.₈Al₀.₂O₁.₉ on monolayer WSe₂", "family": "amorphous insulators on monolayer channels", "design": {"channel": "WSe2", "host": "Si", "guest": "Al", "share": 0.2, "nitrogen": 0}, "what": "one periodic stack of amorphous Si₀.₈Al₀.₂O₁.₉ and monolayer WSe₂, with two interfaces", "formula": "Al10W12H8O99Se24Si40", "method": "A stack is periodic, with one perfect trigonal prismatic sheet of 12 formula units between the two faces of a film of the insulator. The film was melted and quenched alone by the learned potential PET-MAD, with every mass set to 25 u, and four hydrogens on each face, which extra anions balance (two H₂O in an oxide). Restraints kept it within 21 Å, the anions apart, and each hydrogen on an anion near its face. That potential, with D3's dispersion, laid the sheet on the film and set the stack's height. Then r²SCAN+rVV10 relaxed its atoms for up to about eight steps at Γ, and r²SCAN at one other k-point lined up the sheet and the film's middle by the potentials at their atoms. The insulator's edges are medians over 6 cells of the glass alone, which PET-MAD quenched and r²SCAN relaxed. They are from PBE0 with 1/ε∞ of exact exchange, in one snapshot of PET-MAD's zero-point and 300 K vibrations. The sheet is cut from the 2H crystal, as r²SCAN+rVV10 relaxes that. Its edges are the free sheet's in HSE06, each moved as spin–orbit coupling moves r²SCAN's. The code is our DFT code, but for the crystal, the spin–orbit shifts and the glass's ε∞, which are VASP's.", "check_against_measurements": {"summary": "This method failed its check, against 20 barriers for holes by photoemission on MoS₂ and WS₂ of one or more layers. A change of insulator was 1.31 eV off (root mean square), where 0.5 was allowed and predicting no change gives 1.28. The values were 1.0 eV off, and the worst, one each of TiO₂ and ZnO, 2.5 eV. Three changes of channel on silica were 0.95 eV off, against 0.57. Six conduction edges by internal photoemission were from 0.4 eV too low to 1.4 eV too high. These figures are from before hydrogen was tethered to the anions in the melt. The channel's gap, which the barrier for electrons subtracts, is unchecked, as are the density, the permittivity and the bonds.", "properties": {}}, "caveats": ["The barriers rest on the dipoles of the film's faces, which the potential and the assumed amount of hydrogen set, and the standard errors leave that out. The potential feels no long-range field, and nothing keeps a film unpolarised. So a stack's barriers are for the film's middle, between faces whose own can differ by 2 eV. An insulator that is grown on a sheet may meet it quite differently, and its screening of the sheet's gap isn't included.", "A stack has a gap if r²SCAN gives it over 0.3 eV at its one k-point. The others are averaged in, and the mean is unsound if they are the majority.", "By our own rule, a cell is partly crystallised if its cations' strongest Bragg peak is over half a perfect crystal's. Glassy ones have 0.15 to 0.4 of it, and some lie between.", "The hybrid's gaps of these glasses can miss those of real films by about 2 eV either way. Silica's is 9.9 eV against a measured 8.9 (Afanas'ev and Stesmans, 2000).", "The quick quench leaves defects in some films, such as molecules of water, or silicon with under four anions."], "against_photoemission": "This very pair wasn't compared. In the check's SiO₂ on multilayer WSe₂, the insulator's conduction edge over the channel's valence edge is 0.41 eV below one group's measured value. This design may miss by another amount.", "this_stack": {"electron_barrier_ev": 2.396, "hole_barrier_ev": 4.818, "r2scan_gap_at_one_k_point_ev": 2.272}, "mean_of_all_stacks": {"electron_barrier_ev": 1.92, "hole_barrier_ev": 5.294, "percent_with_a_gap": 100.0}, "partly_crystallised": false, "strongest_bragg_peak_of_the_cations": 0.202, "closest_pair_across_without_hydrogen": {"atoms": "Se–O", "angstrom": 2.99}, "hydrogens_on_no_anion": 0, "oxygens_with_two_or_more_hydrogens": 0, "silicons_with_under_four_anions": 0, "quench_ps": 13.8, "structure_from_learned_potential": {"lattice_angstrom": [[11.424, 0.0, 0.0], [-5.712, 9.894, 0.0], [0.0, 0.0, 27.853]], "sites_fractional": [["W", 0.1596, 0.6587, 0.0556], ["Se", 0.8257, 0.3252, 0.9961], ["Se", 0.8258, 0.3255, 0.1154], ["W", 0.3263, 0.9921, 0.0557], ["Se", 0.9918, 0.6577, 0.9962], ["Se", 0.9916, 0.6585, 0.1145], ["W", 0.1581, 0.1581, 0.0562], ["Se", 0.8252, 0.8244, 0.9966], ["Se", 0.826, 0.8259, 0.1156], ["W", 0.3254, 0.4928, 0.0561], ["Se", 0.9921, 0.1581, 0.9963], ["Se", 0.9907, 0.1579, 0.1152], ["W", 0.4925, 0.8262, 0.0561], ["Se", 0.1598, 0.4919, 0.9961], ["Se", 0.1587, 0.4925, 0.1156], ["W", 0.4925, 0.325, 0.0562], ["Se", 0.1593, 0.9927, 0.9964], ["Se", 0.1589, 0.9912, 0.1155], ["W", 0.6586, 0.6589, 0.0563], ["Se", 0.3252, 0.3253, 0.9969], ["Se", 0.3253, 0.3256, 0.1155], ["W", 0.8248, 0.9917, 0.0558], ["Se", 0.4923, 0.6594, 0.9968], ["Se", 0.492, 0.6593, 0.1158], ["W", 0.6586, 0.1589, 0.056], ["Se", 0.3262, 0.8252, 0.9959], ["Se", 0.326, 0.8256, 0.1152], ["W", 0.8247, 0.4913, 0.0556], ["Se", 0.4926, 0.1593, 0.9961], ["Se", 0.4921, 0.1583, 0.1158], ["W", 0.9923, 0.8254, 0.0557], ["Se", 0.6578, 0.4921, 0.9963], ["Se", 0.6592, 0.4921, 0.1157], ["W", 0.9926, 0.3254, 0.0558], ["Se", 0.6582, 0.9923, 0.9965], ["Se", 0.6592, 0.9927, 0.1158], ["Si", 0.8804, 0.303, 0.357], ["O", 0.6161, 0.3008, 0.6103], ["Si", 0.1165, 0.9379, 0.3706], ["O", 0.8199, 0.2897, 0.4108], ["Si", 0.4819, 0.8857, 0.8458], ["Si", 0.8209, 0.6055, 0.6348], ["Al", 0.239, 0.9251, 0.8539], ["O", 0.0464, 0.033, 0.2773], ["O", 0.5088, 0.4986, 0.7359], ["Si", 0.4051, 0.3423, 0.7332], ["O", 0.1, 0.6439, 0.2854], ["Al", 0.146, 0.5575, 0.4697], ["O", 0.9696, 0.6196, 0.6501], ["O", 0.1383, 0.2495, 0.2176], ["O", 0.5805, 0.3843, 0.5221], ["O", 0.4413, 0.352, 0.3487], ["Al", 0.47, 0.615, 0.8582], ["O", 0.6265, 0.959, 0.3241], ["O", 0.0543, 0.1055, 0.4936], ["O", 0.4753, 0.5417, 0.4065], ["O", 0.3826, 0.4549, 0.5114], ["O", 0.693, 0.93, 0.2359], ["O", 0.5917, 0.3593, 0.2762], ["O", 0.0706, 0.1352, 0.7731], ["O", 0.4972, 0.7024, 0.4783], ["O", 0.2749, 0.3074, 0.7003], ["Si", 0.4516, 0.3557, 0.2909], ["O", 0.5092, 0.1221, 0.3089], ["O", 0.0405, 0.405, 0.3535], ["O", 0.7491, 0.3238, 0.7999], ["O", 0.106, 0.2491, 0.3107], ["O", 0.2724, 0.6269, 0.5216], ["Si", 0.0271, 0.7804, 0.6633], ["O", 0.6712, 0.1963, 0.2343], ["O", 0.7276, 0.2798, 0.7048], ["O", 0.2142, 0.6136, 0.7465], ["O", 0.0406, 0.434, 0.6881], ["Si", 0.3675, 0.9833, 0.3189], ["Si", 0.565, 0.651, 0.7161], ["O", 0.4697, 0.7641, 0.8807], ["O", 0.1891, 0.0577, 0.8416], ["O", 0.9973, 0.8324, 0.4867], ["Si", 0.4178, 0.578, 0.6241], ["O", 0.5476, 0.6536, 0.6586], ["O", 0.4791, 0.2617, 0.71], ["Si", 0.1169, 0.8056, 0.4665], ["O", 0.0532, 0.3599, 0.7783], ["O", 0.2701, 0.5819, 0.427], ["Al", 0.9662, 0.0703, 0.3363], ["Si", 0.2524, 0.295, 0.6427], ["O", 0.8448, 0.6555, 0.7946], ["O", 0.1274, 0.7743, 0.8177], ["O", 0.8614, 0.9407, 0.5346], ["O", 0.1169, 0.3001, 0.6316], ["O", 0.8691, 0.1449, 0.3645], ["O", 0.917, 0.1357, 0.8393], ["O", 0.4069, 0.9936, 0.6788], ["O", 0.6237, 0.6456, 0.8319], ["O", 0.9726, 0.5426, 0.764], ["O", 0.7875, 0.9468, 0.9039], ["Si", 0.242, 0.7292, 0.2542], ["Si", 0.747, 0.7284, 0.7964], ["O", 0.4727, 0.6575, 0.5736], ["Si", 0.1729, 0.3878, 0.3474], ["O", 0.3842, 0.4221, 0.6181], ["O", 0.2399, 0.8549, 0.5054], ["O", 0.4715, 0.7097, 0.7338], ["O", 0.3359, 0.6586, 0.2477], ["O", 0.905, 0.1974, 0.5486], ["Si", 0.9117, 0.0926, 0.5123], ["Si", 0.4299, 0.341, 0.504], ["O", 0.2509, 0.0134, 0.335], ["Si", 0.01, 0.6539, 0.2398], ["O", 0.0035, 0.8124, 0.3399], ["O", 0.8289, 0.0873, 0.4637], ["O", 0.2418, 0.1594, 0.6241], ["O", 0.8924, 0.5032, 0.223], ["O", 0.8211, 0.9013, 0.3105], ["O", 0.3231, 0.2081, 0.5318], ["O", 0.8231, 0.1541, 0.7579], ["O", 0.5549, 0.0981, 0.7644], ["O", 0.6453, 0.9765, 0.8356], ["Si", 0.1102, 0.4388, 0.6369], ["Si", 0.2082, 0.1307, 0.7847], ["O", 0.3953, 0.8158, 0.7974], ["O", 0.511, 0.7743, 0.3896], ["Si", 0.9381, 0.3547, 0.5435], ["Si", 0.0791, 0.6813, 0.8714], ["O", 0.826, 0.8854, 0.8153], ["Si", 0.2633, 0.0995, 0.5745], ["O", 0.7735, 0.5519, 0.5804], ["Si", 0.7805, 0.1327, 0.419], ["Si", 0.4317, 0.6482, 0.4252], ["Si", 0.4085, 0.5958, 0.2816], ["O", 0.6227, 0.0345, 0.4112], ["O", 0.4044, 0.9649, 0.8648], ["O", 0.3659, 0.0464, 0.5869], ["O", 0.0248, 0.4408, 0.5907], ["O", 0.1681, 0.874, 0.6377], ["O", 0.3529, 0.5655, 0.8118], ["O", 0.2948, 0.5208, 0.3234], ["Si", 0.3572, 0.6716, 0.7739], ["Si", 0.0684, 0.4808, 0.7433], ["O", 0.0272, 0.4082, 0.4952], ["Si", 0.1613, 0.1875, 0.2659], ["Si", 0.7881, 0.9834, 0.8472], ["O", 0.3335, 0.884, 0.2725], ["Si", 0.3291, 0.9355, 0.6299], ["O", 0.78, 0.3051, 0.317], ["O", 0.2295, 0.3385, 0.3911], ["O", 0.1677, 0.8987, 0.4183], ["O", 0.5589, 0.7166, 0.2945], ["Si", 0.6878, 0.3929, 0.564], ["O", 0.8882, 0.772, 0.641], ["Al", 0.2902, 0.7788, 0.5461], ["O", 0.7126, 0.7365, 0.7401], ["Si", 0.4093, 0.6047, 0.5219], ["O", 0.1297, 0.8217, 0.9011], ["O", 0.27, 0.5612, 0.6375], ["Si", 0.6397, 0.247, 0.2847], ["O", 0.0442, 0.8126, 0.7197], ["O", 0.3156, 0.2219, 0.2706], ["O", 0.4408, 0.4783, 0.2643], ["O", 0.1523, 0.7233, 0.2066], ["Si", 0.9657, 0.1964, 0.7849], ["O", 0.1711, 0.614, 0.883], ["O", 0.7082, 0.5116, 0.6731], ["Al", 0.8441, 0.491, 0.8111], ["O", 0.3386, 0.2828, 0.7858], ["Si", 0.7119, 0.2114, 0.7568], ["Al", 0.4219, 0.083, 0.7303], ["O", 0.3944, 0.9087, 0.3633], ["O", 0.9413, 0.7472, 0.244], ["Si", 0.3889, 0.3805, 0.3997], ["O", 0.2655, 0.0428, 0.7594], ["O", 0.4114, 0.3093, 0.4456], ["O", 0.7968, 0.356, 0.54], ["Si", 0.5359, 0.9172, 0.373], ["O", 0.9276, 0.559, 0.8653], ["Si", 0.0083, 0.9551, 0.5187], ["O", 0.1145, 0.9799, 0.5602], ["O", 0.0563, 0.0391, 0.3782], ["O", 0.0694, 0.6507, 0.4562], ["Al", 0.6376, 0.3361, 0.6719], ["O", 0.4307, 0.5002, 0.9048], ["Al", 0.9478, 0.8527, 0.289], ["Al", 0.0137, 0.7173, 0.7685], ["O", 0.3498, 0.8216, 0.6024], ["Si", 0.6725, 0.8747, 0.2904], ["H", 0.6732, 0.0016, 0.2295], ["H", 0.2041, 0.2767, 0.1919], ["H", 0.7474, 0.2635, 0.216], ["H", 0.8152, 0.5053, 0.2099], ["H", 0.6985, 0.8795, 0.9145], ["H", 0.1217, 0.0582, 0.8625], ["H", 0.4488, 0.4285, 0.8984], ["H", 0.2682, 0.6693, 0.8878]]}, "structure_after_r2scan": {"lattice_angstrom": [[11.424, 0.0, 0.0], [-5.712, 9.894, 0.0], [0.0, 0.0, 27.853]], "sites_fractional": [["W", 0.1399, 0.6542, 0.0565], ["Se", 0.8061, 0.3208, 0.9966], ["Se", 0.8058, 0.3203, 0.1162], ["W", 0.3059, 0.988, 0.0564], ["Se", 0.9724, 0.6538, 0.9967], ["Se", 0.9724, 0.6545, 0.1158], ["W", 0.1381, 0.1535, 0.0571], ["Se", 0.8049, 0.8189, 0.9973], ["Se", 0.8062, 0.8209, 0.1168], ["W", 0.3059, 0.4889, 0.057], ["Se", 0.9725, 0.1539, 0.9966], ["Se", 0.9706, 0.1534, 0.1165], ["W", 0.4731, 0.8212, 0.0569], ["Se", 0.1399, 0.4875, 0.9965], ["Se", 0.1389, 0.4881, 0.117], ["W", 0.4732, 0.3206, 0.0569], ["Se", 0.1389, 0.9887, 0.9967], ["Se", 0.1393, 0.9871, 0.1169], ["W", 0.6384, 0.6533, 0.0573], ["Se", 0.3054, 0.321, 0.9974], ["Se", 0.3062, 0.3215, 0.1164], ["W", 0.8055, 0.9871, 0.0566], ["Se", 0.4727, 0.6551, 0.9972], ["Se", 0.4725, 0.6547, 0.1173], ["W", 0.6386, 0.1541, 0.0566], ["Se", 0.307, 0.821, 0.9965], ["Se", 0.307, 0.822, 0.116], ["W", 0.8052, 0.4873, 0.0565], ["Se", 0.4725, 0.1547, 0.9964], ["Se", 0.4721, 0.1534, 0.1168], ["W", 0.9729, 0.8213, 0.0566], ["Se", 0.6386, 0.4876, 0.9967], ["Se", 0.6395, 0.4871, 0.1172], ["W", 0.9733, 0.3211, 0.0566], ["Se", 0.6386, 0.9874, 0.9968], ["Se", 0.6395, 0.9881, 0.1167], ["Si", 0.8792, 0.296, 0.356], ["O", 0.6187, 0.3056, 0.6102], ["Si", 0.1184, 0.9342, 0.372], ["O", 0.8191, 0.282, 0.41], ["Si", 0.4908, 0.8955, 0.8453], ["Si", 0.8251, 0.6091, 0.6333], ["Al", 0.2477, 0.9344, 0.8547], ["O", 0.045, 0.0257, 0.2788], ["O", 0.5188, 0.5079, 0.7368], ["Si", 0.4129, 0.352, 0.7342], ["O", 0.0969, 0.6318, 0.2859], ["Al", 0.1498, 0.5584, 0.4711], ["O", 0.9673, 0.6119, 0.6498], ["O", 0.1327, 0.239, 0.2179], ["O", 0.5817, 0.3841, 0.5218], ["O", 0.434, 0.3417, 0.3493], ["Al", 0.4813, 0.6257, 0.8578], ["O", 0.6261, 0.9506, 0.3225], ["O", 0.0597, 0.1073, 0.4959], ["O", 0.4726, 0.534, 0.4071], ["O", 0.3834, 0.4545, 0.5107], ["O", 0.7132, 0.9212, 0.2364], ["O", 0.5898, 0.3534, 0.2781], ["O", 0.079, 0.1465, 0.7728], ["O", 0.5007, 0.7016, 0.4774], ["O", 0.2836, 0.3213, 0.7012], ["Si", 0.448, 0.3467, 0.2914], ["O", 0.5083, 0.1142, 0.3079], ["O", 0.0391, 0.3981, 0.3527], ["O", 0.7562, 0.3361, 0.7982], ["O", 0.1084, 0.2433, 0.3111], ["O", 0.2785, 0.6296, 0.5224], ["Si", 0.0376, 0.7757, 0.6603], ["O", 0.6677, 0.1926, 0.2331], ["O", 0.7349, 0.2911, 0.7034], ["O", 0.2248, 0.6237, 0.7455], ["O", 0.0512, 0.4408, 0.6882], ["Si", 0.3675, 0.9768, 0.3193], ["Si", 0.5735, 0.6593, 0.7159], ["O", 0.4789, 0.7738, 0.8797], ["O", 0.1966, 0.066, 0.8415], ["O", 0.0039, 0.8349, 0.4899], ["Si", 0.4247, 0.5813, 0.6234], ["O", 0.5527, 0.6573, 0.6583], ["O", 0.4842, 0.2699, 0.7098], ["Si", 0.1225, 0.8079, 0.4689], ["O", 0.0625, 0.371, 0.7787], ["O", 0.2711, 0.5801, 0.428], ["Al", 0.9672, 0.0622, 0.3365], ["Si", 0.2598, 0.3003, 0.6439], ["O", 0.8572, 0.6695, 0.7922], ["O", 0.1376, 0.7864, 0.8169], ["O", 0.8652, 0.9418, 0.5359], ["O", 0.124, 0.3037, 0.6314], ["O", 0.8705, 0.1382, 0.364], ["O", 0.9239, 0.1468, 0.8386], ["O", 0.4085, 0.9976, 0.6791], ["O", 0.6343, 0.6582, 0.8299], ["O", 0.9833, 0.5534, 0.7632], ["O", 0.7988, 0.9561, 0.9025], ["Si", 0.2388, 0.7195, 0.2547], ["Si", 0.7582, 0.7411, 0.7948], ["O", 0.4822, 0.6586, 0.5725], ["Si", 0.172, 0.3814, 0.3474], ["O", 0.3901, 0.4249, 0.6175], ["O", 0.2468, 0.8582, 0.5073], ["O", 0.4812, 0.7197, 0.7331], ["O", 0.3343, 0.6508, 0.2482], ["O", 0.9057, 0.1973, 0.5489], ["Si", 0.9153, 0.093, 0.5131], ["Si", 0.43, 0.3398, 0.5045], ["O", 0.2524, 0.0083, 0.3362], ["Si", 0.0072, 0.6427, 0.2401], ["O", 0.0056, 0.8079, 0.3416], ["O", 0.8357, 0.0873, 0.4637], ["O", 0.2495, 0.1623, 0.6277], ["O", 0.8904, 0.4916, 0.224], ["O", 0.8212, 0.8917, 0.3128], ["O", 0.324, 0.2109, 0.5344], ["O", 0.8324, 0.1675, 0.7566], ["O", 0.5631, 0.1087, 0.763], ["O", 0.6541, 0.9867, 0.8345], ["Si", 0.1162, 0.4418, 0.6367], ["Si", 0.215, 0.1401, 0.7852], ["O", 0.4051, 0.8266, 0.7964], ["O", 0.5097, 0.7655, 0.3878], ["Si", 0.9403, 0.355, 0.544], ["Si", 0.0873, 0.6907, 0.8706], ["O", 0.8365, 0.8986, 0.8131], ["Si", 0.2677, 0.103, 0.5773], ["O", 0.7776, 0.5551, 0.5788], ["Si", 0.7835, 0.1265, 0.4185], ["Si", 0.4321, 0.6432, 0.4249], ["Si", 0.4071, 0.588, 0.2817], ["O", 0.6269, 0.0235, 0.4112], ["O", 0.4134, 0.975, 0.864], ["O", 0.3715, 0.0506, 0.5877], ["O", 0.0279, 0.4413, 0.5909], ["O", 0.1775, 0.852, 0.6317], ["O", 0.3639, 0.5761, 0.8112], ["O", 0.2953, 0.5152, 0.3244], ["Si", 0.3674, 0.682, 0.7736], ["Si", 0.0788, 0.4911, 0.7433], ["O", 0.0308, 0.4087, 0.4961], ["Si", 0.16, 0.1795, 0.2656], ["Si", 0.7967, 0.9934, 0.8464], ["O", 0.3298, 0.8734, 0.2741], ["Si", 0.3421, 0.9372, 0.6289], ["O", 0.7777, 0.2965, 0.3167], ["O", 0.2254, 0.3334, 0.3926], ["O", 0.1706, 0.8982, 0.4202], ["O", 0.5578, 0.7086, 0.2942], ["Si", 0.6904, 0.3952, 0.5636], ["O", 0.9033, 0.7765, 0.6377], ["Al", 0.3015, 0.7837, 0.5468], ["O", 0.7229, 0.7469, 0.7381], ["Si", 0.4142, 0.6055, 0.5215], ["O", 0.1376, 0.8299, 0.9008], ["O", 0.2761, 0.566, 0.6351], ["Si", 0.6379, 0.2406, 0.2838], ["O", 0.0623, 0.8167, 0.7157], ["O", 0.3139, 0.2124, 0.2706], ["O", 0.4367, 0.4689, 0.2649], ["O", 0.1498, 0.7149, 0.2074], ["Si", 0.9733, 0.2073, 0.7846], ["O", 0.1781, 0.6216, 0.8808], ["O", 0.7088, 0.5199, 0.6711], ["Al", 0.8529, 0.5033, 0.8098], ["O", 0.3471, 0.2915, 0.7866], ["Si", 0.7199, 0.2229, 0.7556], ["Al", 0.4269, 0.0906, 0.7301], ["O", 0.3974, 0.9058, 0.3643], ["O", 0.94, 0.7367, 0.246], ["Si", 0.3844, 0.3727, 0.4003], ["O", 0.2703, 0.0524, 0.7584], ["O", 0.4083, 0.3027, 0.4466], ["O", 0.7992, 0.3568, 0.5402], ["Si", 0.5377, 0.9103, 0.3718], ["O", 0.9354, 0.5705, 0.8637], ["Si", 0.0131, 0.9571, 0.5215], ["O", 0.1176, 0.9839, 0.5639], ["O", 0.0574, 0.0346, 0.3795], ["O", 0.074, 0.6527, 0.4589], ["Al", 0.6412, 0.3446, 0.6717], ["O", 0.4438, 0.5122, 0.9043], ["Al", 0.9478, 0.8441, 0.2901], ["Al", 0.0271, 0.7291, 0.7671], ["O", 0.381, 0.837, 0.6], ["Si", 0.6751, 0.8653, 0.2904], ["H", 0.6599, 0.9471, 0.2169], ["H", 0.1943, 0.2664, 0.1907], ["H", 0.747, 0.2554, 0.2152], ["H", 0.8207, 0.4918, 0.2044], ["H", 0.71, 0.8925, 0.9145], ["H", 0.1327, 0.0685, 0.8639], ["H", 0.4569, 0.4369, 0.8984], ["H", 0.2746, 0.6752, 0.8871]]}, "definitions": "The barrier for holes is the channel's valence edge less the insulator's, and that for electrons is the insulator's conduction edge less the channel's. By our own rule, the glass's valence edge passes over one filled level for every 20 anions, which in oxides usually puts it 0.2 to 0.7 eV under the highest, and with nitrogen can put it further. Its conduction edge passes over up to as many empty levels that are spread over fewer than ten atoms.", "run_times": ["r²SCAN and HSE06 on the channel in our DFT code, 2 runs (3 to 12 atoms): 24 to 45 s each on 16 vCPUs (AMD EPYC, Intel Xeon).", "melt, quench and vibrations of the glass with PET-MAD, 6 runs (116 atoms): 2,184 to 2,346 s each on 4 vCPUs (AMD EPYC).", "r²SCAN relaxation of the glass in our DFT code, 6 runs (116 atoms): 107 to 225 s each on 16 vCPUs (AMD EPYC, Intel Xeon).", "levels of the glass in our DFT code, once with HSE06 and twice with dielectric-dependent PBE0, 6 runs (116 atoms): 189 to 423 s each on 16 vCPUs (AMD EPYC).", "melt and quench of the film with PET-MAD, 16 runs (157 atoms): 2,177 to 3,056 s each on 4 vCPUs (AMD EPYC).", "relaxation of the sheet on the film with PET-MAD and D3, 16 runs (193 atoms): 423 to 910 s each on 4 vCPUs (AMD EPYC).", "r²SCAN+rVV10 relaxation of the stack in our DFT code, 16 runs (193 atoms): 66 to 148 s each on 16 vCPUs (AMD EPYC, Intel Xeon)."]}